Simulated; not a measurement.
{"formula": "Ta3V4Sn", "space_group": "P4/mmm", "property": "Bader charges", "method": {"name": "r²SCAN, with Bader's analysis of the density", "program": "our DFT code", "known_error": "In our tests on over 100 crystals, our DFT code's and VASP's mean charges of an element differed by 0.01 e in the median, and by about 0.3 e at most, in perchlorates, where our DFT code's match a calculation with all the electrons."}, "notes": ["Sites are numbered by element in the order of the structure's list, and are given only where an element's atoms differ by 0.05 e or more.", "A Bader charge is not an oxidation state: in a salt it's usually smaller, and in an alloy it also counts how the atoms share the space.", "Our own script averages the atoms' charges, and gives any maximum of the density on a bond between two like atoms of a non-metal or metalloid to those atoms.", "Electrons between the atoms, as in an electride, count as an atom's unless the density has a maximum there.", "The values leave out spin–orbit coupling.", "The remaining notes are on the crystal's structure and ground state.", "r²SCAN can give a metal moments that are too large, or that the real one lacks, and can choose the wrong order."], "values": {"mean_charges_e": {"Ta": -0.15, "V": 0.34, "Sn": -0.91}, "charges_of_unlike_sites_e": {"Ta1": -0.1, "Ta2": -0.12, "Ta3": -0.23}, "mean_basin_volumes_Å3": {"Ta": 18.9, "V": 12.8, "Sn": 22.1}}, "structure": {"cell": {"a": 4.517, "c": 6.37}, "sites": [["Ta", "1a", 0, 0, 0], ["Ta", "1b", 0, 0, 0.5], ["Ta", "1c", 0.5, 0.5, 0], ["V", "4i", 0, 0.5, 0.2381], ["Sn", "1d", 0.5, 0.5, 0.5]], "relaxed_in": "r²SCAN", "starting_structure": "a calculated one from the Alexandria database"}, "ground_state": {"method": "r²SCAN", "program": "our DFT code", "energy_above_hull_meV_per_atom": 55, "magnetic_order": "antiferromagnetic"}, "run_times": {"this_property": ["Our DFT code, r²SCAN single point with Bader charges (16 atoms, 384 k-points, spin-polarised): 30 s on 16 vCPUs (AMD EPYC)."]}}